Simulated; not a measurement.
{"fragment": "N", "formula": "N", "covered_by": "PF3*, 3 in the cell, or 3.0 a nm²", "face": "Rh(111)", "about": "Part of a network of reactions for the thermal atomic layer deposition of Rh on itself. The slab was cut from the crystal at rev-vdW-DF2's lattice (a = 3.811 Å), and is 6.6 Å thick, with its lowest 50% of atoms held. In rev-vdW-DF2's tests of this slab with Cl, CO and an adatom, a finer k-mesh than the energies' moved an energy of adsorption by up to 0.01 eV (0.6%), a wider cell (where the site was the same) by 0.04 eV (2.1%), and more held layers by 0.06 eV (3.0%), where the percentages are of those energies' mean size. The clean slab has no moment in rev-vdW-DF2, but r²SCAN+rVV10 has a magnetic state that is 3 meV an atom lower, which isn't used.", "method": "Plane-wave PAW DFT in our DFT code. rev-vdW-DF2 made the structures and vibrations, from starts that learned potentials proposed, and r²SCAN+rVV10, optB88-vdW and RPBE are single points on those structures. optB88-vdW is close kin to rev-vdW-DF2, so their agreement shows little. RPBE has no dispersion, so it binds large fragments too weakly, to the slab and to each other. A star marks what is adsorbed. Energies are electronic, with no zero-point energy unless they say so. PET-MAD ran with D3 dispersion. The slab is Rh64, with its lowest 32 atoms held, in a cell of 1.01 nm² by 22.5 Å, with a dipole correction. Its k-mesh is 2×2 shifted for structures and 3×3 shifted for energies, which are extrapolated from a Gaussian smearing of 0.2 eV. Each energy had a search for lower electronic states. rev-vdW-DF2's also tested for a magnet, and the other methods have spin only where it found one. In a bond or a structure the slab's atoms are marked (s) and the layer's (l), and z is from the slab's highest atom under the layer alone. Atoms count as bonded within 1.22 times the sum of their covalent radii plus 0.1 Å, and hollows of different stacking aren't told apart. Wavenumbers are with the slab held still, so by the reduced mass the stretch of a bond to one of its atoms is too low, by up to about half where that atom is much the lighter. The layer is held still too, so the stretch of a heavy atom's bond to one of its light atoms can be several times too low. The layer's copies are spectators, and whatever the equation names is added to them. Every structure has that same count, which stay whole on the slab but are arranged anew, and its energy is taken against the layer alone, as its own search arranged it, which needn't be the lowest way. What is added can squeeze the spectators into the rest of a small cell, which can cost more than on a wide face at this coverage. Only a metal atom that is added, bare or in a complex, may bond to spectators, and not if one of its ligands is their like. Any other bond to one counts as another species, and so as another step. Whether such a layer would form, or last at a process's temperature, isn't tested here.", "the_layer_alone_in_rev-vdW-DF2": {"copies_by_their_bonds": {"P to 1 Rh": 3}}, "known_errors": ["Against 9 binding energies of H, O and small molecules on Ru, Rh and Ir, derived from measurements, the mean absolute error was 0.33 eV (29% of the mean size) in rev-vdW-DF2, 0.49 (43%) in r²SCAN+rVV10, 0.33 (29%) in optB88-vdW and 0.29 (25%) in RPBE. In rev-vdW-DF2, all of them were too strong. RPBE's error is mostly that of NH₃ and two alkanes, which it binds too weakly or not at all. In rev-vdW-DF2, 7 differences between them of over 0.2 eV (0.61 on average) were 25% off, and 100% had the right sign. So rev-vdW-DF2 missed our pass mark (0.2 eV and 25%, with differences under 50% off and 85% right in sign). Trends between faces are barely tested. No measured case had a halogen, a precursor or a large ligand, or was on Mo or a compound.", "That check is of clean faces. Among spectators only two values were checked, water's binding among O on Ru and CO's barrier to burning among O on Rh (with 0.44 of a layer, against the measured 0.5), and the mean absolute error was 0.18 eV (20% of the mean size) in rev-vdW-DF2, 0.33 (37%) in r²SCAN+rVV10, 0.18 (21%) in optB88-vdW and 0.27 (30%) in RPBE. These are too few for a pass.", "A lower arrangement may exist. A fragment that is no step's reactant has seldom had such a start.", "Of 161 random states and tops on covered faces, a search twice as long from another seed found one lower by over 0.1 eV for 29 (18%), by 1.12 eV at most, and only a higher one for 25. It found one for 1 of the 2 that had none.", "In 14 random cases with no spin in the narrower cells, VASP's r²SCAN+rVV10 gave the saddles' heights over their two ends within 0.008 eV of this program's on average (1.0% of their mean size), and 0.04 eV at worst."], "search": "The learned potential PET-MAD relaxed 72 starts, and then 32 changes to the lowest. Some were set aside, as it bonded to a spectator (5 starts). Another learned potential relaxed the lowest again. DFT relaxed 5 of the proposed structures.", "reaction": "NH3(g) → N* + 1.5 H2(g)", "its_energy_eV": {"covered": {"rev-vdW-DF2": 0.41, "r²SCAN+rVV10": 0.41, "optB88-vdW": 0.41, "RPBE": 0.85, "range": "0.44 eV, 85% of their mean size (0.00 eV without RPBE)", "signs": "agree"}, "clean": {"rev-vdW-DF2": 0.35, "r²SCAN+rVV10": 0.34, "optB88-vdW": 0.36, "RPBE": 0.77}}, "rise_from_the_clean_face_eV": {"rev-vdW-DF2": 0.06, "r²SCAN+rVV10": 0.07, "optB88-vdW": 0.05, "RPBE": 0.08, "range": "0.03 eV, of values near zero (0.02 eV without RPBE)", "signs": "agree"}, "in_rev-vdW-DF2": {"bonded": "N to 3 Rh", "bonded_on_the_clean_face": "N to 3 Rh", "bonds_to_the_slab_Å": {"N1–Rh(s)": [1.89, 1.89, 1.9]}, "bader_charge_e": -0.67, "work_function_eV": {"the_layer_alone": 5.61, "with_it": 5.63}, "wavenumbers_cm-1": "464 469 524", "to_the_nearest_spectators_Å": ["N1–F(l) 3.55", "N1–P(l) 4.32", "N1–F(l) 4.73"], "structure_Å": "N1 0.00 0.00 0.90; Rh(s) -1.40 -0.80 -0.10; Rh(s) -0.01 1.61 -0.10; Rh(s) 1.39 -0.81 -0.10; F(l) -1.91 -2.16 2.97; P(l) 2.69 -3.14 2.15; F(l) 3.99 1.54 2.91"}, "run_times": ["a search for a fragment's layers with the learned potential PET-MAD (96 atoms): 1,648 s on 16 vCPUs (AMD EPYC).", "anneals by molecular dynamics, and relaxations with a learned potential, and not DFT (76 atoms): 96 s on one shared H100.", "relaxations with a learned potential, and not DFT, 2 runs (76 to 77 atoms): 1 s each on one shared H100.", "rev-vdW-DF2 relaxation of a slab in our DFT code, 9 runs (76 to 77 atoms): 60 to 172 s each on 16 vCPUs (AMD EPYC, Intel Xeon).", "rev-vdW-DF2 single point on a slab in our DFT code, with a search for lower electronic states, 3 runs (76 to 77 atoms): 48 to 241 s each on 16 vCPUs (AMD EPYC, Intel Xeon).", "a search for a fragment's poses with the learned potential PET-MAD (65 atoms): 45 s on 16 vCPUs (AMD EPYC).", "a search for a fragment's poses among spectators with the learned potential PET-MAD (77 atoms): 196 s on 16 vCPUs (Intel Xeon).", "r²SCAN+rVV10 single point on a slab in our DFT code, with a search for lower electronic states, 2 runs (76 to 77 atoms): 117 to 208 s each on 16 vCPUs (AMD EPYC, Intel Xeon).", "optB88-vdW single point on a slab in our DFT code, with a search for lower electronic states, 2 runs (76 to 77 atoms): 39 to 56 s each on 16 vCPUs (AMD EPYC).", "RPBE single point on a slab in our DFT code, with a search for lower electronic states, 2 runs (76 to 77 atoms): 44 to 48 s each on 16 vCPUs (AMD EPYC, Intel Xeon).", "rev-vdW-DF2 force constants of an adsorbate by finite differences in our DFT code (77 atoms): 135 s on 16 vCPUs (Intel Xeon)."]}